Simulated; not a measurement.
{"formula": "CePaTe4", "space_group": "Imm2", "property": "relaxed structure and formation energy", "method": {"name": "r²SCAN+rVV10", "program": "dft", "known_error": "On compounds of Pa to Cm in our tests, with or without rVV10, it missed over 50 measured formation enthalpies by 0.07 to 0.08 eV per atom and 147 volumes by 2.2% on average. Its competing phases and elements may have used any of our builds. Put on one zero, their energies agreed within 0.13 meV per atom in nine of ten, but about one magnetic run in fifty ended in another state."}, "notes": ["A learned potential took the relaxation's first steps, and DFT finished it. No distortion of lower symmetry was looked for, except any that an order of spins or orbitals brings, so the crystal may be unstable against one.", "The values with spin–orbit coupling rest on a further run, with no atom moved and the spins started along c. All the others leave it out. With Pa to Cm we haven't tested the coupling's effect on the formation energy against measurement, and it can differ much between functionals and between programs.", "The hull is built from a list of measured and predicted phases of these elements, in the same method. Most of those were relaxed by a learned potential and then loosely by DFT, which in a few left the potential's cell as it was.", "In our tests the cohesive energies of Th to Cm missed by up to 1 eV per atom.", "The states at the Fermi level are averaged over about 0.1 eV.", "A label such as Te1 counts that element's sites, in the structure's order.", "The formation energy is relative to fcc Ce, tetragonal Pa and trigonal Te.", "Our list of phases has no other structure of this formula, so none was compared.", "Few compounds of Pa have been made, so a missing competing phase is likelier than usual.", "r²SCAN leaves the 4f electron of trivalent Ce at the Fermi level, which can make an insulator a metal. A partly filled 4f shell has several states in r²SCAN, and a calculation can end in one that is up to 0.1 eV per atom above the lowest.", "A partly filled 5f shell has several states in r²SCAN, and a calculation can end in one that is up to 0.1 eV per atom above the lowest, with another gap and another ranking of the magnetic orders. In our tests, r²SCAN's volumes for metals with moments on uranium, plutonium or americium ran from 6% too small to 15% too large.", "Protactinium has no stable isotope, so this crystal is radioactive.", "r²SCAN+rVV10 can give a metal moments that are too large, or that the real one lacks, and can choose the wrong order.", "The moment on Ce is the spin alone, without the orbital moment, which opposes the spin and is usually larger."], "caution": "Some of these results are doubtful; see the notes after them.", "values": {"formation_energy_eV_per_atom": -1.293, "energy_above_hull_meV_per_atom": 0, "cohesive_energy_eV_per_atom": 4.83, "band_gap_eV": 0.0, "states_at_fermi_level_per_eV_per_atom": 0.24, "unenhanced_sommerfeld_coefficient_mJ_per_K2_per_mol_of_atoms": 0.57, "density_g_per_cm3": 7.78, "volume_Å3_per_atom": 31.37, "magnetic_order": "ferromagnetic", "kind_of_order_is_decided_in_this_method": false, "net_moment_μB_per_formula_unit": 2.0, "formation_energy_with_spin_orbit_eV_per_atom": -1.294, "band_gap_with_spin_orbit_eV": 0.0, "states_at_fermi_level_with_spin_orbit_per_eV_per_atom": 0.26, "dimensions_of_bonding": 3, "is_polar": true, "nearest_neighbours_Å": {"Pa–Te": 3.08, "Te–Te": 3.08, "Ce–Te": 3.17}, "neighbours": {"Ce": "8 Te (2 at 3.17, 2 at 3.26 and 4 at 3.32 Å)", "Pa": "8 Te (2 at 3.08 and 6 at 3.22 Å)", "Te1": "2 Ce at 3.17 Å and 2 Pa at 3.22 Å", "Te2": "2 Pa at 3.08 Å and 2 Ce at 3.26 Å", "Te3": "2 Te at 3.08 and 3.11 Å, 2 Pa at 3.22 Å and 2 Ce at 3.32 Å"}, "shortest_distances_of_other_pairs_Å": {"Ce–Pa": 3.94}, "lowest_mixture_of_other_formulas": [{"formula": "Ce10Te19", "space_group": "P4_2/n", "share_of_atoms": 0.483, "formation_energy_eV_per_atom": -1.563, "structure_is_from": "the Materials Project"}, {"formula": "PaTe2", "space_group": "Immm", "share_of_atoms": 0.4, "formation_energy_eV_per_atom": -1.044, "structure_is_by_analogy": true}, {"formula": "Pa2Te5", "space_group": "C2/m", "share_of_atoms": 0.117, "formation_energy_eV_per_atom": -0.952, "structure_is_by_analogy": true}], "energy_above_that_mixture_meV_per_atom": -9}, "structure": {"cell": {"a": 4.22, "b": 6.191, "c": 14.406}, "sites": [["Ce", "2a", 0, 0, 0], ["Pa", "2a", 0, 0, 0.2736], ["Te", "2b", 0, 0.5, 0.3361], ["Te", "2b", 0, 0.5, 0.9297], ["Te", "4d", 0, 0.2514, 0.6427]], "relaxed_in": "r²SCAN+rVV10", "before_relaxation": {"source": "a guess, made by putting other elements into another crystal's structure, and relaxing or resizing it with learned potentials", "space_group": "Imm2", "cell": {"a": 4.301, "b": 6.204, "c": 14.401}, "sites": [["Ce", "2a", 0, 0, 0], ["Pa", "2a", 0, 0, 0.272], ["Te", "2b", 0, 0.5, 0.3382], ["Te", "2b", 0, 0.5, 0.9269], ["Te", "4d", 0, 0.2522, 0.642]]}}, "notes_on_the_results": {"notes": ["Through its 8 Te, Ce shares faces with 2 Ce and 1 Pa, edges with 6 Pa, and corners with 2 Ce. Through its 8 Te, Pa shares faces with 1 Ce and 2 Pa, edges with 6 Ce, and corners with 2 Pa.", "The relaxed crystal is itself among the listed phases, one built by analogy with a form of TbUTe₄.", "The moments on protactinium are the spins alone, without the orbital moment, which opposes the spin and is usually as large or larger. The real moments on protactinium, and their order, may be quite different, and in many such metals they vanish.", "The magnetic order is undecided, since an order that lay near or below parallel spins in rougher runs has no final run on this structure.", "Its electrons could fill whole bands, but these overlap the next by at least 1.11 eV. DFT can miss strong correlation in the 5f bands of protactinium, so the real states at the Fermi level may be quite different."]}, "run_times": {"relaxation_and_ground_state": ["The learned potential PET-MAD, first guess at the structure, which DFT may not use (6 atoms): 11 s on 4 vCPUs (AMD EPYC).", "r²SCAN+rVV10 single point, 4 runs (6 atoms, spin-polarised): from 94 s (288 k-points, light settings) to 3.9 min (48 k-points) on 4 vCPUs, summing to 10 min.", "r²SCAN+rVV10 single point, 16 runs (spin-polarised): from 48 s (12 atoms, 144 k-points, light settings) to 16 min (12 atoms, 240 k-points) on 16 vCPUs, summing to 62 min.", "r²SCAN+rVV10 relaxation, 6 runs (spin-polarised): from 2.4 min (6 atoms, 240 k-points, 6 steps) to 27 min (12 atoms, 240 k-points, 4 steps) on 16 vCPUs, summing to 88 min.", "r²SCAN+rVV10 single point (6 atoms, 240 k-points, light settings): 8 s on 4 vCPUs (AMD EPYC).", "r²SCAN+rVV10 single point with band energies (6 atoms, 480 k-points, bands at 362 k-points, spin-polarised): 5.2 min on 16 vCPUs (Intel Xeon).", "r²SCAN+rVV10 single point with density of states (6 atoms, 100 k-points, 800-point k-mesh for the density of states, spin-polarised): 3.7 min on 16 vCPUs (Intel Xeon).", "r²SCAN+rVV10+SOC single point with density of states (6 atoms, 100 k-points, 800-point k-mesh for the density of states): 5.7 min on 16 vCPUs (AMD EPYC).", "Together these used 45 vCPU-hours."]}}